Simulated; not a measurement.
{"formula": "Fe3SnGe", "space_group": "R-3m", "property": "surface energy and work function", "of": {"face": "(0 0 0 1)", "terminations": ["Fe3Ge, with Fe3Ge at 2.16 Å beneath it as cut", "2 Sn, with Fe3Ge at 2.31 Å beneath it as cut"]}, "method": {"name": "r²SCAN on a slab", "program": "dft", "known_error": "In our r²SCAN tests on four faces of Fe and Ni, work functions were 0.25 to 1.0 eV too low, and Fe's mean surface energy matched measurement; other magnets' are untested."}, "notes": ["The slab was started in the crystal's magnetic order, and no other was tried at the face.", "The surface stress is rough: in our test on one face of a metal, it went from 0.8 to 1.9 N/m with the mesh and the thickness.", "The moments are sizes, for each element's outermost atoms, however deep those lie. Each is within a sphere whose radius is about 0.4 of its atom's shortest bond, so a change in that bond at the face changes the value by that alone.", "The cut breaks 26.6 Fe–Sn (2.72 to 2.74 Å) bonds per nm², for the two new faces together.", "The slab's two sides differ, so its energy and stress are their means, and any pair of numbers is in the order of the terminations.", "The slab is bare and stoichiometric. A learned potential (PET-OMat) chose its cut and starting positions, from which r²SCAN relaxed it, with its middle held. A reconstruction may have been missed, and no other thickness was tried.", "The values leave out spin–orbit coupling.", "The remaining notes are on the crystal's structure and ground state.", "r²SCAN puts the magnetic metals Cr, Fe and Co too low in energy beside many of their compounds, so one that has been made can seem unstable, most of all where that element is among its competing phases. r²SCAN puts grey tin, the reference for Sn, about 0.1 eV per atom too far below white tin, the metal (against the real difference in Mehl et al., arXiv:2010.07168). So a metal's formation energy can be about 0.1 eV too high for each Sn atom, as our fit to measured intermetallics also finds, with a wide scatter. That changes its energy above the hull only where elemental Sn is a competing phase.", "r²SCAN can give a metal moments that are too large, or that the real one lacks, and can choose the wrong order."], "structure": {"cell": {"a": 5.101, "c": 20.355}, "sites": [["Fe", "18h", 0.1634, 0.8366, 0.4462], ["Sn", "6c", 0, 0, 0.3317], ["Ge", "6c", 0, 0, 0.116]], "relaxed_in": "r²SCAN", "starting_structure": "a calculated one, made by putting other elements into a structure from the Materials Project or the Crystallography Open Database and relaxing it with the learned potential PET-OMat", "slab": {"atoms": 20, "thickness_A": 13.6, "surface_cell": {"a": 5.1, "b": 5.1, "gamma": 120.0}}}, "values": {"mean_surface_energy_J_per_m2": 0.97, "work_function_eV": [4.63, 4.45], "mean_tensile_surface_stress_averaged_over_directions_N_per_m": 2.3, "outer_atoms_move_out_from_slab_middle_A": [{"Fe": -0.09, "Ge": 0.25}, {"Sn": 0.09}], "moment_within_spheres_of_topmost_atoms_μB": [{"Fe": 2.83}, {"Fe": 2.62}], "their_moment_within_spheres_in_the_crystal_μB": [{"Fe": 2.57}, {"Fe": 2.57}]}, "ground_state": {"method": "r²SCAN", "program": "dft", "energy_above_hull_meV_per_atom": 66, "magnetic_order": "ferromagnetic"}, "notes_on_the_results": {"notes": ["Another cut of this face gives 1.14 J/m²."]}, "run_times": {"this_property": ["The learned potential PET-OMat, first guess at the structure, which DFT may not use (10 atoms): 11 s on 4 vCPUs (AMD EPYC).", "The learned potential PET-OMat, screening and relaxations of candidate slabs, 3 runs (at most 96 atoms): from 39 s (1 face) to 1.9 min (12 faces) on 16 vCPUs, summing to 3.8 min.", "r²SCAN relaxation in a fixed cell, 4 runs (spin-polarised, cell with vacuum): from 46 s (20 atoms, 64 k-points, 5 steps) to 3.1 min (40 atoms, 40 k-points, 7 steps) on 16 vCPUs (AMD EPYC), summing to 8.3 min.", "r²SCAN single point, 8 runs (spin-polarised): from 36 s (20 atoms, 121 k-points, cell with vacuum) to 3.2 min (20 atoms, 770 k-points) on 16 vCPUs (AMD EPYC), summing to 14 min.", "Together these used 7.1 vCPU-hours.", "These runs were for 4 cuts of its faces together."]}}